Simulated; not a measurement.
{"material": "amorphous As₂₇Se₇₃", "nominal_atomic_percent": {"As": 27.0, "Se": 73.0}, "how_its_cells_were_made": "A learned potential (a NEP) cooled 6 melts of about 100 atoms (starting temperature 1200 K) at 0.7 K/ps, under 0.3 GPa, and another, PET-MAD, annealed them. VASP, in r²SCAN+rVV10 without spin, then relaxed each glass's atoms and volume at 0 K. The melts were cooled under a load, which was chosen to bring six trial glasses near their measured densities. So fast a quench leaves more disorder than a real glass has, and the composition may really crystallise or unmix.", "cell": "Number 1 of 6. One cell's values scatter about the glass's.", "atoms_in_the_cell": {"As": 26, "Se": 71}, "structure": {"method": "A learned potential's quench, last relaxed in r²SCAN+rVV10 by our DFT code.", "cubic_cell_side_angstrom": 14.321, "positions_angstrom": {"As": [[13.51, 10.32, 10.52], [12.11, 8.8, 1.11], [4.79, 0.0, 12.49], [5.33, 9.1, 4.37], [5.23, 13.56, 9.2], [5.0, 8.8, 7.97], [2.58, 5.47, 11.93], [2.6, 11.15, 9.45], [9.54, 9.22, 12.45], [13.45, 12.59, 7.72], [13.57, 13.85, 0.02], [0.54, 9.59, 7.6], [5.08, 5.57, 4.75], [3.69, 0.56, 1.29], [7.36, 1.61, 7.61], [0.38, 3.46, 6.85], [11.6, 2.2, 5.35], [8.94, 4.19, 13.63], [11.36, 7.61, 9.96], [11.57, 5.38, 5.56], [10.62, 1.24, 13.49], [5.92, 5.02, 11.61], [9.53, 1.11, 10.17], [7.53, 7.26, 14.28], [2.62, 6.36, 7.3], [5.43, 11.77, 0.71]], "Se": [[6.54, 4.32, 13.85], [8.63, 0.47, 12.33], [9.41, 8.99, 5.57], [4.97, 11.92, 7.36], [4.79, 6.42, 8.4], [13.18, 10.75, 2.05], [5.88, 0.64, 0.25], [8.01, 2.91, 9.56], [8.45, 9.55, 0.23], [6.85, 4.35, 5.85], [9.94, 0.53, 4.82], [4.67, 9.41, 0.77], [1.6, 7.89, 8.88], [2.05, 9.73, 5.73], [10.82, 5.4, 10.81], [1.98, 4.37, 8.45], [13.91, 1.68, 3.03], [3.49, 9.27, 2.78], [9.46, 6.03, 0.79], [5.66, 2.15, 3.47], [4.53, 6.88, 12.27], [6.37, 7.14, 3.45], [6.9, 10.5, 3.19], [13.56, 0.22, 10.58], [2.23, 2.59, 5.52], [14.2, 11.51, 0.04], [1.58, 2.92, 3.3], [8.63, 7.53, 7.31], [11.67, 11.81, 6.28], [11.56, 13.2, 4.4], [3.98, 3.61, 11.25], [12.09, 11.76, 11.9], [10.41, 11.84, 10.19], [14.02, 3.68, 11.66], [6.65, 13.78, 4.84], [12.64, 6.68, 8.13], [7.37, 9.02, 8.55], [9.59, 7.61, 3.67], [0.86, 11.5, 4.71], [8.1, 7.32, 11.88], [7.81, 11.72, 4.96], [13.19, 8.14, 11.46], [12.44, 4.0, 9.83], [0.86, 13.33, 6.16], [11.08, 3.87, 3.7], [0.82, 1.97, 10.52], [2.95, 13.48, 10.01], [0.34, 13.95, 2.17], [9.46, 2.44, 0.89], [12.71, 8.66, 6.85], [4.73, 4.2, 2.78], [13.13, 6.0, 13.82], [4.65, 9.97, 10.1], [4.48, 13.02, 5.38], [12.53, 0.35, 8.46], [13.33, 4.21, 0.95], [1.1, 3.26, 0.14], [14.22, 7.76, 0.67], [7.73, 3.13, 4.03], [11.93, 7.67, 3.24], [8.44, 13.97, 8.58], [14.07, 5.32, 5.51], [4.73, 11.91, 12.73], [3.55, 12.58, 1.98], [2.63, 0.5, 13.43], [8.55, 11.17, 11.48], [2.56, 5.07, 0.01], [1.33, 10.77, 11.53], [4.97, 1.27, 8.03], [11.24, 13.74, 0.66], [10.71, 3.7, 7.07]]}}, "density": {"method": "The volume that VASP's r²SCAN+rVV10 gave after the learned potential's quench.", "known_error": "It was about 4% under the measured density in 32 chalcogenide glasses and films.", "g_per_cm3": 4.27}, "thermal_conductivity": {"method": "Calculated by the harmonic theory of Allen and Feldman, in r²SCAN+rVV10 without spin, by our plane-wave PAW DFT code. That relaxed the cell's atoms again at its volume, to 0.003 eV/Å, and found its force constants by perturbation theory, at 300 eV and Γ. They were interpolated to 4×4×4 wavevectors, with the long-ranged forces of the Born charges. A mode's diffusivity sums its couplings to the others by the heat flux, and we gave that sum's delta function a Gaussian's standard deviation of 0.38 meV, which is four spacings of the lower half of the modes. The modes have Bose–Einstein statistics, and the structure is frozen at every temperature. Anharmonicity, the long free paths of sound waves, any electrons' heat and a film's interfaces are left out.", "known_error": "It usually reads low, and it failed its check on changes. For about 35 chalcogenide glasses and films at room temperature, it gave a median of about 0.75 of the measured value, and 0.6 to 1.15 for eight in ten. Most bulk selenides read about 0.7, as did Ge₂Sb₂Te₅, the best-measured film, while one laboratory's films and two Te-rich glasses mostly read high. It followed the changes among bulk Ge–Ga–Se glasses, but among like tellurides it did worse than assuming none. Other temperatures are unchecked, and many such glasses soften or crystallise below 600 K.", "at_300_k_w_per_m_k": 0.134, "along_x_y_and_z_at_300_k_w_per_m_k": [0.117, 0.161, 0.124], "by_temperature_w_per_m_k": {"100 K": 0.121, "150 K": 0.128, "200 K": 0.132, "250 K": 0.133, "300 K": 0.134, "400 K": 0.135, "500 K": 0.136, "600 K": 0.136}}, "dielectric_response": {"method": "Perturbation theory in r²SCAN+rVV10 by our DFT code, on one shifted k-point, with the ions' part from the harmonic modes at Γ. One soft mode can dominate that part in a cell.", "known_error": "These weren't checked against measurements, and defect levels in a quenched cell's gap can inflate them. In 99 chalcogenide cells the electronic constant was a median 6% above that of a method in VASP, and the static one 9%.", "electronic_dielectric_constant": 7.55, "static_dielectric_constant": 9.62, "mean_born_charges_e": {"As": 1.65, "Se": -0.6}}, "run_times": ["r²SCAN+rVV10 relaxation, perturbation theory with a field and Allen–Feldman sums in our DFT code (97 atoms): 1,362 s on 16 vCPUs (AMD EPYC)."]}